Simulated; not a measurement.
{"step": "RhCl(CO)2* → RhCl(CO)* + CO*", "covered_by": "H*, 20 in the cell, or 12.6 a nm²", "face": "MnP-type RhSi(011)", "about": "Part of a network of reactions for the thermal atomic layer deposition of RhSi on itself. The slab was cut from the crystal at rev-vdW-DF2's lattice (a = 5.570, b = 3.107, c = 6.393 Å), and is 7.0 Å thick, with its lowest 50% of atoms held and Si outermost. In rev-vdW-DF2 it had the lowest surface energy of 38 endings of 9 low-index faces that aren't polar, each in its smallest cell, at chemical potentials midway between those of the film's equilibria with its two neighbouring solids. In rev-vdW-DF2's tests of this slab with Cl, CO and an adatom, a finer k-mesh than the energies' moved an energy of adsorption by up to 0.02 eV (1.2%), and more held layers by 0.05 eV (3.8%), where the percentages are of those energies' mean size. The film is taken to be this form of the crystal, though it may grow in another, or be amorphous.", "method": "Plane-wave PAW DFT in our DFT code. rev-vdW-DF2 made the structures and vibrations, from starts that learned potentials proposed, and r²SCAN+rVV10, optB88-vdW and RPBE are single points on those structures. optB88-vdW is close kin to rev-vdW-DF2, so their agreement shows little. RPBE has no dispersion, so it binds large fragments too weakly, to the slab and to each other. A star marks what is adsorbed. Energies are electronic, with no zero-point energy unless they say so. PET-MAD ran with D3 dispersion. The slab is Rh48Si48, with its lowest 48 atoms held, in a cell of 1.58 nm² by 25 Å, with a dipole correction. Its k-mesh is 2×2 shifted for structures and 2×2 shifted for energies, which are extrapolated from a Gaussian smearing of 0.2 eV. Each energy had a search for lower electronic states. rev-vdW-DF2's also tested for a magnet, and the other methods have spin only where it found one. In a bond or a structure the slab's atoms are marked (s) and the layer's (l), and z is from the slab's highest atom under the layer alone. Atoms count as bonded within 1.22 times the sum of their covalent radii plus 0.1 Å, and hollows of different stacking aren't told apart. Wavenumbers are with the slab held still, so by the reduced mass the stretch of a bond to one of its atoms is too low, by up to about half where that atom is much the lighter. The layer is held still too, so the stretch of a heavy atom's bond to one of its light atoms can be several times too low. The layer's copies are spectators, and whatever the equation names is added to them. Every structure has that same count, which stay whole on the slab but are arranged anew, and its energy is taken against the layer alone, as its own search arranged it, which needn't be the lowest way. What is added can squeeze the spectators into the rest of a small cell, which can cost more than on a wide face at this coverage. Only a metal atom that is added, bare or in a complex, may bond to spectators, and not if one of its ligands is their like. Any other bond to one counts as another species, and so as another step. Whether such a layer would form, or last at a process's temperature, isn't tested here. Each reactant and product is at its lowest found, in a cell of its own with the whole layer. But RhCl(CO)2* was sought by landing the free molecule, so a lower form may lie behind a barrier. A path may pass through such a form, and the values still count from the given one.", "the_layer_alone_in_rev-vdW-DF2": {"copies_by_their_bonds": {"H to 1 Rh": 12, "H to 1 Si": 8}}, "search": "The learned potential PET-MAD began 18 scans and 40 guesses with the bonds half made, tried tops in 80 further arrangements of the spectators, and refined the lowest. DFT tried 3 of its lowest paths, and a lower one may exist. Moves between sites, of the spectators too, are taken to be faster than the step.", "known_errors": ["Against 15 barriers of small molecules on Ru, Rh, Ir and NiAl, derived from measurements (three are those of functionals that match molecular beams, one of them RPBE), the mean absolute error was 0.41 eV (46% of the mean size) in rev-vdW-DF2, 0.50 (55%) in r²SCAN+rVV10, 0.35 (39%) in optB88-vdW and 0.16 (18%) in RPBE. On average rev-vdW-DF2 put the 7 from the gas 0.56 eV (77%) too low, the 5 splittings on the surface 0.29 eV (31%) too low and the 3 recombinations 0.28 eV (22%) too high. In rev-vdW-DF2, 29 differences between them of over 0.2 eV (0.87 on average) were 58% off, and 86% had the right sign. So rev-vdW-DF2 missed our pass mark (0.2 eV and 25%, with differences under 50% off and 85% right in sign). RPBE met it. Trends between faces are barely tested. No measured case had a halogen, a precursor or a large ligand, or was on Mo or a silicide.", "In all 26 whole reactions that were checked against tabulated enthalpies (of metal halides, carbonyls and RuO₄), all four methods put the way from the gaseous precursor to the film too far uphill, by a mean 1.6 to 1.9 eV a molecule (47% to 57% of the mean size). Their spread doesn't show this error, and how it's shared among the steps is unknown.", "That check is of clean faces. Among spectators only two values were checked, water's binding among O on Ru and CO's barrier to burning among O on Rh (with 0.44 of a layer, against the measured 0.5), and the mean absolute error was 0.18 eV (20% of the mean size) in rev-vdW-DF2, 0.33 (37%) in r²SCAN+rVV10, 0.18 (21%) in optB88-vdW and 0.27 (30%) in RPBE. These are too few for a pass.", "A lower arrangement may exist. A fragment that is no step's reactant has seldom had such a start.", "Of 161 random states and tops on covered faces, a search twice as long from another seed found one lower by over 0.1 eV for 29 (18%), by 1.12 eV at most, and only a higher one for 25. It found one for 1 of the 2 that had none.", "In 14 random cases with no spin in the narrower cells, VASP's r²SCAN+rVV10 gave the saddles' heights over their two ends within 0.008 eV of this program's on average (1.0% of their mean size), and 0.04 eV at worst."], "outcome": "The top is a saddle that was converged on DFT's forces, with a negative curvature along its mode. DFT relaxations from its two sides gave the structures before and after it. Those could stop at 0.05 eV/Å, so either may be a shelf and no true minimum.", "top_above_the_reactants_eV": {"covered": {"rev-vdW-DF2": 1.35, "r²SCAN+rVV10": 1.5, "optB88-vdW": 1.38, "RPBE": 1.41, "range": "0.15 eV, 11% of their mean size (0.15 eV without RPBE)"}, "clean": {"rev-vdW-DF2": 0.51, "r²SCAN+rVV10": 0.55, "optB88-vdW": 0.41, "RPBE": 0.13}}, "top_above_the_free_molecule_eV": {"covered": {"rev-vdW-DF2": -1.05, "r²SCAN+rVV10": -1.09, "optB88-vdW": -0.91, "RPBE": 0.34, "range": "1.43 eV, 169% of their mean size (0.18 eV without RPBE)", "signs": "differ, but only by RPBE's"}, "clean": {"rev-vdW-DF2": -3.01, "r²SCAN+rVV10": -3.28, "optB88-vdW": -3.05, "RPBE": -1.87}}, "rise_of_the_top_from_the_clean_face_eV": {"rev-vdW-DF2": 1.96, "r²SCAN+rVV10": 2.19, "optB88-vdW": 2.14, "RPBE": 2.21, "range": "0.25 eV, 12% of their mean size (0.23 eV without RPBE)", "signs": "agree"}, "entrance": "PET-MAD pressed the molecule through the layer onto the slab and lifted it off in several ways, and DFT relaxed only the highest point of the lowest one or two, with the height of its centre held and springs that keep its bonds from stretching far, which can raise it. A point whose layer then moved by over 0.8 Å is passed over, so the easiest way in may be lower. It lay 4.4 Å from the slab, and at -0.20 eV against the free molecule in rev-vdW-DF2. So no clear barrier over the gas was seen, but the potential may hide one further in. The layer moved by up to 0.3 Å in that relaxation, so a point further in may lie higher.", "rates": {"about": "By transition-state theory, at kT/h over the highest in free energy of the top and the two sides, with no tunnelling, diffusion or count of equivalent paths. Where two fragments meet, a constant is per site, and is to be multiplied by both coverages. The adsorbate's atoms vibrate harmonically on a rigid slab, with imaginary modes and those under 50 cm⁻¹ raised to that, which understates the entropy of what is loosely bound. They leave out the layer's own vibrations and the entropy of its arrangements. The products apart have no energy here, so no rise to them is counted.", "°C": [200, 300, 400], "forward": {"rev-vdW-DF2_zero_point_change_to_the_top_eV": -0.02, "rev-vdW-DF2_prefactor_over_the_top_at_300_°C_per_s": "2.6e+12", "log10_rate_constant_per_s": {"rev-vdW-DF2": [-1.7, 0.7, 2.5], "r²SCAN+rVV10": [-3.3, -0.5, 1.4], "optB88-vdW": [-2.0, 0.5, 2.3], "RPBE": [-2.4, 0.2, 2.0], "range": [1.6, 1.2, 1.1], "range_without_RPBE": [1.6, 1.2, 1.1]}}, "from_the_gas": {"about": "Of an ideal gas that is trapped at every collision, and then either leaves or takes this step, on 15 sites a nm². It assumes a free way to where the path begins, which may be a ready hole in the layer, so the real chance may be orders of magnitude lower.", "collisions_per_site_and_s_at_10_Pa": [5800.0, 5300.0, 4900.0], "log10_chance_per_collision_if_the_way_in_is_free": {"rev-vdW-DF2": [0.0, 0.0, 0.0], "r²SCAN+rVV10": [0.0, 0.0, 0.0], "optB88-vdW": [0.0, 0.0, 0.0], "RPBE": [-9.6, -8.8, -8.2], "range": [9.6, 8.8, 8.2], "range_without_RPBE": [0.0, 0.0, 0.0]}}}, "in_rev-vdW-DF2": {"apart": {"RhCl(CO)2*": "Rh to 2 Rh and 2 Si; Cl to 1 Si; Rh to a spectator's H"}, "along_the_path": {"before": {"eV_against_the_top_on_the_structures_mesh": -0.34, "parting_Rh1–C4_Å": 2.0, "bonded": "Rh to 2 Rh and 2 Si; C to 1 Rh; Cl to 1 Si"}, "top": {"eV_against_the_top_on_the_structures_mesh": 0.0, "parting_Rh1–C4_Å": 2.82, "bonded": "Rh to 2 Rh and 2 Si; C to 1 Rh; Cl to 1 Si"}, "after": {"eV_against_the_top_on_the_structures_mesh": -0.36, "parting_Rh1–C4_Å": 3.39, "bonded": "Rh to 2 Rh and 2 Si; C to 2 Rh; Cl to 1 Si"}}, "at_the_top": {"bonds_to_the_slab_Å": {"Rh1–Si(s)": [2.21, 2.73], "Rh1–Rh(s)": [2.82, 2.85], "C4–Rh(s)": [1.91], "Cl6–Si(s)": [2.19]}, "own_bonds_Å": {"Rh1–C2": 1.85, "C2–O3": 1.16, "C4–O5": 1.16, "Rh1–Cl6": 2.56}, "bader_charge_e": -1.19, "bader_charges_e": {"Rh1": -0.17, "C2": 0.94, "O3": -1.11, "C4": 0.92, "O5": -1.1, "Cl6": -0.66}, "work_function_eV": {"the_layer_alone": 5.13, "with_it": 5.29}, "wavenumbers_cm-1": "28 40 55 76 91 107 119 169 209 224 274 380 387 412 438 485 1954 1972", "to_the_nearest_spectators_Å": ["Rh1–H(l) 2.68", "O5–H(l) 2.73", "Cl6–H(l) 2.86"], "structure_Å": "Rh1 0.00 0.00 1.54; C2 -1.49 0.17 2.63; O3 -2.50 0.26 3.19; C4 2.34 -1.50 1.04; O5 2.72 -1.76 2.10; Cl6 1.90 1.58 2.21; Rh(s) -0.49 1.04 -1.07; Rh(s) 1.58 -0.92 -0.61; Si(s) 1.72 1.49 0.03; Si(s) -0.86 -1.28 -0.05; H(l) -1.76 1.45 0.13; H(l) 3.77 -4.20 1.45; H(l) 4.03 2.56 0.57"}}, "doubts": ["Some of these results are doubtful; see the notes after them."], "notes_on_the_results": {"doubts": ["On PET-MAD 7 of 56 starts of RhCl(CO)2* broke up, so it may split where it reaches the slab, as most of those starts put it in a ready hole in the layer. Its state is only the lowest that stayed whole.", "On PET-MAD 30 of 112 starts of RhCl(CO)2* on the clean face broke up, so it may split as it lands. Its state is only the lowest that stayed whole.", "On a rigid slab the saddle has no imaginary mode, so its lowest one is left out of the rates."]}, "run_times": ["a search for a fragment's layers with the learned potential PET-MAD (134 atoms): 4,256 s on 16 vCPUs (AMD EPYC).", "anneals by molecular dynamics, and relaxations with a learned potential, and not DFT (116 atoms): 100 s on one shared H100.", "relaxations with a learned potential, and not DFT (116 atoms): 1 s on one shared H100.", "rev-vdW-DF2 relaxation of a slab in our DFT code, 5 runs (116 atoms): 66 to 181 s each on 16 vCPUs (AMD EPYC).", "rev-vdW-DF2 single point on a slab in our DFT code, with a search for lower electronic states, 4 runs (116 to 122 atoms): 105 to 491 s each on 16 vCPUs (AMD EPYC, Intel Xeon).", "a search for a fragment's poses with the learned potential PET-MAD (102 atoms): 1,365 s on 16 vCPUs (AMD EPYC).", "a search for a step's saddles with the learned potential PET-MAD, 2 runs (102 to 122 atoms): 1,300 to 2,255 s each on 16 vCPUs (AMD EPYC).", "a search for a fragment's poses among spectators with the learned potential PET-MAD (122 atoms): 985 s on 16 vCPUs (Intel Xeon).", "rev-vdW-DF2 search for a saddle and its ends in our DFT code, with the learned potential PET-MAD choosing the steps (122 atoms): 3,543 s on 16 vCPUs (Intel Xeon).", "r²SCAN+rVV10 single point on a slab in our DFT code, with a search for lower electronic states, 2 runs (116 to 122 atoms): 126 to 148 s each on 16 vCPUs (AMD EPYC).", "optB88-vdW single point on a slab in our DFT code, with a search for lower electronic states, 2 runs (116 to 122 atoms): 48 to 157 s each on 16 vCPUs (AMD EPYC, Intel Xeon).", "RPBE single point on a slab in our DFT code, with a search for lower electronic states, 2 runs (116 to 122 atoms): 32 to 60 s each on 16 vCPUs (AMD EPYC, Intel Xeon).", "rev-vdW-DF2 force constants of an adsorbate by finite differences in our DFT code (122 atoms): 1,480 s on 16 vCPUs (Intel Xeon)."]}